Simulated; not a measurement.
{"formula": "Nb7B4C4", "space_group": "Immm", "property": "relaxed structure and formation energy", "method": {"name": "r²SCAN", "program": "dft", "known_error": "On alloys and other crystals with few anions or none in our tests, it missed measured formation enthalpies by 0.05 eV per atom and volumes by 1.5% on average. Its competing phases and elements may have used any of our builds. Put on one zero, their energies agreed within 0.13 meV per atom in nine of ten, but about one magnetic run in fifty ended in another state."}, "notes": ["A learned potential took the relaxation's first steps, and DFT finished it. No distortion of lower symmetry was looked for, except any that an order of spins or orbitals brings, so the crystal may be unstable against one.", "The hull is built from a list of measured and predicted phases of these elements, in the same method. Most of those were relaxed by a learned potential and then loosely by DFT, which in a few left the potential's cell as it was.", "In our tests the cohesive energies of 22 transition metals missed by 0.4 eV per atom on average, and a compound carries its elements' errors in proportion.", "The states at the Fermi level are averaged over about 0.1 eV.", "A label such as Nb1 counts that element's sites, in the structure's order.", "The formation energy is relative to bcc Nb, α-rhombohedral B and graphite.", "Our list of phases has no other structure of this formula, so none was compared."], "values": {"formation_energy_eV_per_atom": -0.756, "energy_above_hull_meV_per_atom": 0, "cohesive_energy_eV_per_atom": 7.44, "band_gap_eV": 0.0, "states_at_fermi_level_per_eV_per_atom": 0.19, "unenhanced_sommerfeld_coefficient_mJ_per_K2_per_mol_of_atoms": 0.46, "density_g_per_cm3": 7.51, "volume_Å3_per_atom": 10.93, "magnetic_order": "none", "dimensions_of_bonding": 3, "is_polar": false, "nearest_neighbours_Å": {"B–B": 1.83, "Nb–C": 2.12, "Nb–B": 2.36}, "neighbours": {"Nb1": "12 B (8 at 2.43 and 4 at 2.46 Å) and 8 Nb (4 at 3.07, 2 at 3.15 and 2 at 3.23 Å)", "Nb2": "1 C at 2.12 Å, 6 B (2 at 2.36 and 4 at 2.38 Å) and 10 Nb at 3.07 to 3.23 Å", "Nb3": "6 C (1 at 2.16, 4 at 2.25 and 1 at 2.28 Å) and 12 Nb (4 at 3.12, 2 at 3.15 and 6 at 3.23 Å) [NbC₆ octahedron]", "Nb4": "5 C (1 at 2.19 and 4 at 2.25 Å), 1 B at 2.90 Å and 12 Nb at 3.10 to 3.23 Å [NbC₅B octahedron, uneven bonds]", "B1": "3 B (1 at 1.83 and 2 at 1.84 Å) and 6 Nb (2 at 2.36 and 4 at 2.43 Å)", "B2": "2 B at 1.84 Å (118° apart) and 6 Nb (4 at 2.38 and 2 at 2.46 Å)", "C1": "6 Nb (1 at 2.12, 1 at 2.16 and 4 at 2.25 Å)", "C2": "6 Nb (1 at 2.19, 4 at 2.25 and 1 at 2.28 Å)"}, "lowest_mixture_of_other_formulas": [{"formula": "Nb4B3C2", "space_group": "Cmcm", "share_of_atoms": 0.739, "formation_energy_eV_per_atom": -0.761, "structure_is_from": "the Materials Project"}, {"formula": "Nb6C5", "space_group": "C2/m", "share_of_atoms": 0.226, "formation_energy_eV_per_atom": -0.699, "structure_is_from": "the Materials Project"}, {"formula": "Nb3B4", "space_group": "Immm", "share_of_atoms": 0.036, "formation_energy_eV_per_atom": -0.837, "structure_is_from": "the Materials Project"}], "energy_above_that_mixture_meV_per_atom": -6}, "measured": ["Measured at an unlisted temperature: a = 3.154 Å, b = 3.217 Å and c = 32.261 Å (Angew. Chem. Int. ed. 40, 1445, 2001; COD 1535279). The relaxed volume is 0.2% larger. In the measured cell, the relaxed fractional coordinates put every atom within 0.01 Å of its measured place.", "Measured: volume 10.91 Å³/atom (diffraction)."], "structure": {"cell": {"a": 3.148, "b": 3.225, "c": 32.293}, "sites": [["Nb", "2a", 0, 0, 0], ["Nb", "4j", 0.5, 0, 0.0816], ["Nb", "4j", 0.5, 0, 0.2142], ["Nb", "4j", 0.5, 0, 0.3527], ["B", "4i", 0, 0, 0.4717], ["B", "4j", 0.5, 0, 0.4424], ["C", "4j", 0.5, 0, 0.1473], ["C", "4j", 0.5, 0, 0.2848]], "relaxed_in": "r²SCAN", "before_relaxation": {"source": "a measured one from the Crystallography Open Database", "space_group": "Immm", "cell": {"a": 3.154, "b": 3.217, "c": 32.261}, "sites": [["Nb", "2a", 0, 0, 0], ["Nb", "4j", 0.5, 0, 0.0816], ["Nb", "4j", 0.5, 0, 0.2145], ["Nb", "4j", 0.5, 0, 0.3528], ["B", "4i", 0, 0, 0.4714], ["B", "4j", 0.5, 0, 0.4422], ["C", "4j", 0.5, 0, 0.1472], ["C", "4j", 0.5, 0, 0.2848]]}}, "notes_on_the_results": {"notes": ["Through its 1 C, Nb2 shares corners with 5 Nb (Nb–C–Nb 90 to 180°). Through its 6 C, Nb3 shares edges with 12 Nb, and corners with 6 Nb (Nb–C–Nb 178 to 180°). Through its 5 C, Nb4 shares edges with 8 Nb, and corners with 9 Nb (Nb–C–Nb 90 to 180°). That count leaves out B.", "The relaxed crystal is itself among the listed phases, one from the Materials Project, and the Materials Project or the COD lists a sample in its space group.", "No lower state came from starting with parallel spins."]}, "run_times": {"relaxation_and_ground_state": ["r²SCAN single point, 5 runs (15 atoms): from 9 s (240 k-points, light settings) to 23 s (512 k-points) on 4 vCPUs, summing to 81 s.", "r²SCAN relaxation, 2 runs (15 atoms): 32 s (240 k-points, 6 steps) and 45 s (512 k-points, 5 steps) on 4 vCPUs (Intel Xeon).", "r²SCAN single point with band energies (15 atoms, 320 k-points, bands at 270 k-points): 39 s on 4 vCPUs (Intel Xeon 6975P-C).", "Together these used 13 vCPU-minutes."]}}